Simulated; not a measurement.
{"formula": "Eu2As2O7", "space_group": "P1", "property": "a calculation that gave no result", "of": {"calculation": "a Mössbauer calculation", "settings": {"element": "Eu"}}, "method": {"name": "a Mössbauer calculation, for the crystal as relaxed in r²SCAN", "program": "dft"}, "notes": ["The remaining notes are on the crystal's structure and ground state.", "r²SCAN can make the volume of a compound of divalent Eu 5% too small. It also binds trivalent Eu too weakly, by about 0.6 eV for each Eu atom beyond its usual error, in our test against measurement.", "r²SCAN can choose the wrong magnetic order in a metal."], "caution": "The crystal's structure or ground state is in some doubt; see the notes after the results.", "structure": {"cell": {"a": 6.92, "b": 6.964, "c": 7.101, "alpha": 91.6, "beta": 93.43, "gamma": 115.02}, "sites": [["Eu", "1a", 0, 0, 0], ["Eu", "1a", 0.0067, 0.5379, 0.299], ["Eu", "1a", 0.4899, 0.1006, 0.3719], ["Eu", "1a", 0.5095, 0.6239, 0.6523], ["As", "1a", 0.0149, 0.4784, 0.8132], ["As", "1a", 0.0225, 0.0628, 0.503], ["As", "1a", 0.4658, 0.5602, 0.184], ["As", "1a", 0.5747, 0.1543, 0.8687], ["O", "1a", 0.0391, 0.6695, 0.9864], ["O", "1a", 0.0671, 0.9191, 0.3231], ["O", "1a", 0.1267, 0.6122, 0.6203], ["O", "1a", 0.213, 0.3692, 0.1619], ["O", "1a", 0.2743, 0.2391, 0.5757], ["O", "1a", 0.3727, 0.1455, 0.9895], ["O", "1a", 0.4304, 0.7389, 0.3332], ["O", "1a", 0.5129, 0.971, 0.6908], ["O", "1a", 0.5794, 0.6747, 0.9914], ["O", "1a", 0.6297, 0.4833, 0.3217], ["O", "1a", 0.7018, 0.3894, 0.7501], ["O", "1a", 0.7533, 0.1597, 0.044], ["O", "1a", 0.8697, 0.1812, 0.4198], ["O", "1a", 0.8937, 0.8991, 0.6697]], "relaxed_in": "r²SCAN", "starting_structure": "a guess, made by putting other elements into another crystal's structure, and relaxing or resizing it with learned potentials"}, "ground_state": {"method": "r²SCAN", "program": "dft", "energy_above_hull_meV_per_atom": 0, "magnetic_order": "ferromagnetic", "kind_of_order_is_decided_in_this_method": false}, "notes_on_the_results": {"notes": ["It was stopped before it finished.", "The remaining notes are on the crystal's structure and ground state.", "Learned potentials relaxed some other structures of this formula and put them higher, and DFT didn't calculate them, so one may still be lower.", "Its Eu has a moment of about 6 μB, which marks it as trivalent, or nearly so. The real trivalent ion has no moment in its ground state, since its orbital moment, which is left out here, cancels its spin. r²SCAN also puts its one empty majority-spin 4f level at or just above the Fermi level, which closes any real gap or makes it far too narrow.", "The magnetic order is undecided, since the lowest states are too close to rank with confidence.", "The ground state's Fermi level lies less than 0.1 eV above a gap of about 0.4 eV, with 2 electrons between them for every 22 atoms, and less than 0.1 eV below a gap of about 2.2 eV, with 2 holes between them for every 22 atoms. r²SCAN puts europium's filled 4f states too high, which often closes a gap, and then makes its magnetic order unreliable. In that functional the crystal's electrons nearly fill whole bands, so the real one may well be a semiconductor."]}, "run_times": {"this_calculation": ["r²SCAN single point with electric field gradients, with its SCF unconverged, 3 runs (22 atoms, spin-polarised): from 28 min (7×7×7 k-mesh) to 2.5 h (9×9×9 k-mesh) on 16 vCPUs (Intel Xeon), summing to 4.6 h.", "r²SCAN single point with electric field gradients (22 atoms, 7×7×7 k-mesh, spin-polarised): 36 min on 32 vCPUs (Intel Xeon).", "r²SCAN single point with electric field gradients, out of memory (22 atoms, 9×9×9 k-mesh, spin-polarised): 4 s on 32 vCPUs (Intel Xeon).", "Together these used 92 vCPU-hours."]}}